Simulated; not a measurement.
{"material": "amorphous HfSiO₄ on Si₃Ge", "family": "amorphous insulators on silicon, germanium and other cubic channels", "design": {"channel": "Si3Ge", "host": "Si", "guest": "Hf", "share": 0.5, "nitrogen": 0}, "what": "one cell of amorphous HfSiO₄", "formula": "Hf18O72Si18", "method": "Quenched from the melt with the learned potential PET-MAD, which also gave the vibrations, and relaxed with its cell in r²SCAN (our DFT code). The gap with vibrations is from one snapshot, so its difference from the gap at rest is noisy. A gap is at Γ. It passes over one filled level for every 20 anions, and up to as many empty ones that are spread over fewer than ten atoms. The optical permittivity is from r²SCAN in VASP.", "check_against_measurements": {"summary": "This method failed its check, against internal photoemission from one group on 12 channels and photoemission from seven groups on silicon. Between channels, a change in the insulator's conduction edge over the channel's valence edge was 0.68 eV off (root mean square), where 0.5 was allowed and predicting no change gives 0.70. A change of insulator was 0.69 eV off for electrons, against 0.64, and 0.87 for holes, against 0.92. Without silica, both were about twice as far off as predicting no change. Against internal photoemission, the conduction edges of insulators other than silica lay 0.5 eV too low on silicon, on average, and 0.5 eV too high on germanium. Barriers for holes were 0.7 eV too high on average, and Al₂O₃'s and HfO₂'s on silicon 0.9 to 2.3 eV too high. Nine of the alloy channels weren't compared, SiGe among them. The channel's gap, which the barrier for electrons subtracts, is unchecked, as are the density, the permittivity and the bonds.", "properties": {}}, "caveats": ["By our own rule, a cell is partly crystallised if its cations' strongest Bragg peak is over half a perfect crystal's. Glassy ones have 0.15 to 0.4 of it, and some lie between.", "The hybrid's gaps of these glasses can miss those of real films by about 2 eV either way. Silica's is 9.9 eV against a measured 8.9 (Afanas'ev and Stesmans, 2000)."], "quench_ps": 14.1, "partly_crystallised": false, "density_g_cm3": 5.177, "optical_permittivity_zz": 2.987, "gap_ev": {"r2scan": 5.038, "hse06": 6.16, "dielectric_dependent_pbe0": 7.761, "dielectric_dependent_pbe0_with_vibrations": 7.641}, "cations": {"Hf": {"anions_around": 6.056, "median_bond_angstrom": 2.114}, "Si": {"anions_around": 4.0, "median_bond_angstrom": 1.624}}, "largest_force_left_ev_angstrom": 0.033, "structure_from_learned_potential": {"lattice_angstrom": [[11.693, 0.0, 0.0], [0.0, 11.693, 0.0], [0.0, 0.0, 11.693]], "sites_fractional": [["O", 0.7951, 0.3524, 0.755], ["O", 0.5184, 0.7242, 0.3055], ["O", 0.8848, 0.1276, 0.3825], ["O", 0.1241, 0.1324, 0.7132], ["O", 0.6901, 0.8258, 0.3744], ["O", 0.3147, 0.9494, 0.1977], ["Si", 0.8296, 0.8026, 0.3982], ["Si", 0.8041, 0.3204, 0.8917], ["Si", 0.0889, 0.6654, 0.5972], ["O", 0.5718, 0.3908, 0.3082], ["Si", 0.733, 0.1048, 0.0223], ["O", 0.8361, 0.6991, 0.4895], ["O", 0.2704, 0.2861, 0.4183], ["Si", 0.4927, 0.4615, 0.8767], ["Si", 0.2769, 0.159, 0.9623], ["O", 0.5217, 0.9982, 0.5781], ["Hf", 0.4671, 0.0659, 0.1462], ["O", 0.7674, 0.4384, 0.9574], ["O", 0.7633, 0.594, 0.7863], ["O", 0.6222, 0.5859, 0.1286], ["Hf", 0.0764, 0.7055, 0.3012], ["Hf", 0.3772, 0.9218, 0.5616], ["Hf", 0.2816, 0.8434, 0.0611], ["O", 0.0704, 0.2939, 0.3152], ["O", 0.1254, 0.3999, 0.8155], ["O", 0.5411, 0.9539, 0.2572], ["Hf", 0.8067, 0.7204, 0.6662], ["O", 0.2815, 0.9777, 0.689], ["O", 0.1401, 0.1585, 0.9756], ["O", 0.1598, 0.7356, 0.1135], ["Hf", 0.8295, 0.5018, 0.4279], ["O", 0.6726, 0.0045, 0.7482], ["O", 0.3989, 0.457, 0.1611], ["O", 0.8893, 0.9134, 0.4497], ["Si", 0.1616, 0.2101, 0.3784], ["O", 0.9837, 0.3118, 0.118], ["Hf", 0.5843, 0.7159, 0.0015], ["O", 0.777, 0.662, 0.9984], ["O", 0.9372, 0.0709, 0.6005], ["Hf", 0.5174, 0.5407, 0.2497], ["O", 0.7851, 0.9996, 0.947], ["O", 0.4689, 0.3257, 0.5091], ["O", 0.2968, 0.2895, 0.0204], ["Si", 0.8604, 0.0441, 0.488], ["Si", 0.6513, 0.9716, 0.6155], ["Hf", 0.9702, 0.4174, 0.7238], ["Hf", 0.0444, 0.4539, 0.2277], ["O", 0.6774, 0.8333, 0.5972], ["O", 0.6024, 0.0718, 0.0526], ["O", 0.4319, 0.7717, 0.0545], ["Si", 0.2618, 0.1137, 0.7117], ["O", 0.3618, 0.4787, 0.8406], ["Hf", 0.0672, 0.6284, 0.0075], ["Si", 0.3351, 0.3059, 0.5414], ["O", 0.677, 0.7958, 0.1529], ["O", 0.1321, 0.8717, 0.3015], ["O", 0.9507, 0.5411, 0.8866], ["O", 0.2875, 0.4117, 0.6138], ["O", 0.1875, 0.1037, 0.2916], ["O", 0.8042, 0.1391, 0.1359], ["O", 0.6559, 0.6204, 0.6061], ["O", 0.6284, 0.8404, 0.8991], ["Si", 0.2277, 0.9693, 0.3065], ["Hf", 0.0865, 0.3211, 0.9775], ["O", 0.7212, 0.5875, 0.3257], ["O", 0.3036, 0.964, 0.4215], ["O", 0.8908, 0.7626, 0.2793], ["O", 0.9422, 0.3025, 0.884], ["O", 0.2073, 0.6943, 0.6692], ["O", 0.4506, 0.2313, 0.1649], ["O", 0.1242, 0.4677, 0.0629], ["Hf", 0.2334, 0.5127, 0.7428], ["Si", 0.7275, 0.9214, 0.8473], ["O", 0.1109, 0.1489, 0.4907], ["O", 0.5428, 0.5873, 0.9058], ["O", 0.732, 0.2159, 0.9373], ["O", 0.6776, 0.4057, 0.5083], ["O", 0.3141, 0.1618, 0.8293], ["O", 0.4386, 0.7668, 0.5494], ["O", 0.2285, 0.8759, 0.9069], ["Si", 0.4133, 0.3408, 0.0867], ["O", 0.8498, 0.3739, 0.3101], ["O", 0.994, 0.2906, 0.6212], ["Hf", 0.6898, 0.4648, 0.6733], ["O", 0.729, 0.0476, 0.5297], ["Si", 0.8159, 0.5621, 0.9121], ["O", 0.325, 0.1842, 0.6097], ["O", 0.5019, 0.3711, 0.9832], ["O", 0.0998, 0.7055, 0.4681], ["O", 0.563, 0.4136, 0.7673], ["O", 0.8594, 0.5009, 0.6033], ["Si", 0.5994, 0.8321, 0.2625], ["Hf", 0.7864, 0.651, 0.1767], ["Si", 0.5542, 0.4097, 0.4427], ["Hf", 0.8983, 0.2281, 0.2467], ["O", 0.1806, 0.6339, 0.8744], ["Hf", 0.1266, 0.7849, 0.8112], ["O", 0.1634, 0.566, 0.2673], ["O", 0.9913, 0.7358, 0.6717], ["O", 0.0778, 0.5301, 0.6352], ["O", 0.508, 0.5452, 0.4387], ["O", 0.8189, 0.8416, 0.7806], ["O", 0.9479, 0.5886, 0.1398], ["Hf", 0.5763, 0.7078, 0.4847], ["O", 0.3506, 0.0576, 0.02], ["Si", 0.04, 0.1625, 0.6079], ["O", 0.0106, 0.767, 0.9247], ["O", 0.9703, 0.5547, 0.3556]]}, "structure_after_r2scan": {"lattice_angstrom": [[11.663, -0.249, 0.117], [-0.249, 11.345, 0.02], [0.117, 0.02, 11.812]], "sites_fractional": [["O", 0.799, 0.3529, 0.7561], ["O", 0.5225, 0.7187, 0.3062], ["O", 0.8589, 0.1382, 0.3891], ["O", 0.1066, 0.1321, 0.7146], ["O", 0.6935, 0.8274, 0.3752], ["O", 0.3283, 0.945, 0.2159], ["Si", 0.8327, 0.8106, 0.3951], ["Si", 0.8037, 0.3228, 0.8924], ["Si", 0.099, 0.683, 0.5901], ["O", 0.579, 0.3751, 0.3072], ["Si", 0.729, 0.0995, 0.0205], ["O", 0.8403, 0.7008, 0.4815], ["O", 0.2598, 0.2966, 0.4318], ["Si", 0.4946, 0.459, 0.8788], ["Si", 0.2711, 0.1481, 0.9685], ["O", 0.4924, 0.9671, 0.6076], ["Hf", 0.4708, 0.0607, 0.1531], ["O", 0.7688, 0.4442, 0.9553], ["O", 0.7612, 0.5968, 0.7815], ["O", 0.6316, 0.5825, 0.1271], ["Hf", 0.0788, 0.7068, 0.2913], ["Hf", 0.3455, 0.8795, 0.578], ["Hf", 0.2929, 0.8525, 0.0657], ["O", 0.0675, 0.288, 0.3128], ["O", 0.1281, 0.3972, 0.8134], ["O", 0.5524, 0.9596, 0.2649], ["Hf", 0.813, 0.7225, 0.6585], ["O", 0.2455, 0.965, 0.6981], ["O", 0.1338, 0.1458, 0.9814], ["O", 0.163, 0.7406, 0.1098], ["Hf", 0.8299, 0.5074, 0.4255], ["O", 0.6687, 0.0055, 0.7477], ["O", 0.4059, 0.4546, 0.1622], ["O", 0.8817, 0.9247, 0.4592], ["Si", 0.1567, 0.2119, 0.3843], ["O", 0.9869, 0.3015, 0.1166], ["Hf", 0.5891, 0.719, 0.007], ["O", 0.7847, 0.6733, 0.9949], ["O", 0.9077, 0.0907, 0.6072], ["Hf", 0.5298, 0.5323, 0.2527], ["O", 0.7893, 0.0024, 0.9405], ["O", 0.4699, 0.3058, 0.5078], ["O", 0.2968, 0.2824, 0.0247], ["Si", 0.8351, 0.0535, 0.4958], ["Si", 0.629, 0.9627, 0.6232], ["Hf", 0.9745, 0.4299, 0.7227], ["Hf", 0.0419, 0.4537, 0.2179], ["O", 0.6693, 0.8262, 0.5996], ["O", 0.5975, 0.056, 0.0462], ["O", 0.4414, 0.7817, 0.0644], ["Si", 0.2434, 0.1077, 0.7169], ["O", 0.3619, 0.4756, 0.8527], ["Hf", 0.0732, 0.6406, 0.9924], ["Si", 0.335, 0.3026, 0.5469], ["O", 0.6833, 0.8016, 0.1547], ["O", 0.1274, 0.8803, 0.2967], ["O", 0.9513, 0.5544, 0.8753], ["O", 0.3063, 0.4158, 0.6207], ["O", 0.2065, 0.1074, 0.3059], ["O", 0.7955, 0.1332, 0.1357], ["O", 0.6654, 0.6091, 0.5951], ["O", 0.6324, 0.8361, 0.8941], ["Si", 0.2346, 0.968, 0.3184], ["Hf", 0.0857, 0.3145, 0.9761], ["O", 0.723, 0.5872, 0.3208], ["O", 0.2948, 0.9432, 0.4379], ["O", 0.8942, 0.7754, 0.2761], ["O", 0.9412, 0.3061, 0.8868], ["O", 0.2181, 0.7437, 0.6459], ["O", 0.4546, 0.2283, 0.1654], ["O", 0.1198, 0.4721, 0.0501], ["Hf", 0.2427, 0.509, 0.7484], ["Si", 0.7313, 0.9235, 0.8402], ["O", 0.0941, 0.1423, 0.4903], ["O", 0.5467, 0.5882, 0.9101], ["O", 0.7256, 0.2173, 0.941], ["O", 0.6833, 0.3912, 0.506], ["O", 0.3023, 0.1483, 0.834], ["O", 0.4341, 0.7386, 0.5473], ["O", 0.2567, 0.8758, 0.9084], ["Si", 0.4157, 0.3366, 0.0869], ["O", 0.8525, 0.3793, 0.2984], ["O", 0.0032, 0.3043, 0.6183], ["Hf", 0.6923, 0.4559, 0.6699], ["O", 0.7001, 0.0453, 0.5299], ["Si", 0.816, 0.5725, 0.9054], ["O", 0.3111, 0.179, 0.6159], ["O", 0.5048, 0.3644, 0.9818], ["O", 0.1067, 0.7066, 0.4579], ["O", 0.5611, 0.4129, 0.7666], ["O", 0.8672, 0.5073, 0.601], ["Si", 0.6052, 0.8338, 0.2653], ["Hf", 0.7933, 0.6565, 0.1724], ["Si", 0.5603, 0.3919, 0.4408], ["Hf", 0.8905, 0.2241, 0.2467], ["O", 0.1854, 0.6473, 0.8526], ["Hf", 0.146, 0.8147, 0.8027], ["O", 0.1654, 0.564, 0.2599], ["O", 0.9956, 0.7449, 0.661], ["O", 0.0972, 0.5469, 0.6412], ["O", 0.5156, 0.5294, 0.4381], ["O", 0.8234, 0.848, 0.7709], ["O", 0.9553, 0.599, 0.1332], ["Hf", 0.5777, 0.7003, 0.4847], ["O", 0.3426, 0.0492, 0.0329], ["Si", 0.0277, 0.1671, 0.6087], ["O", 0.0275, 0.7878, 0.9167], ["O", 0.9694, 0.5599, 0.346]]}, "run_times": ["r²SCAN and HSE06 on the channel's crystal in our DFT code (8 atoms): 120 s on 16 vCPUs (Intel Xeon).", "melt, quench and vibrations of the glass with PET-MAD, 6 runs (108 atoms): 848 to 2,033 s each on 4 vCPUs (AMD EPYC, Intel Xeon).", "r²SCAN relaxation of the glass in our DFT code, 6 runs (108 atoms): 125 to 521 s each on 16 vCPUs (AMD EPYC, Intel Xeon).", "levels of the glass in our DFT code, once with HSE06 and twice with dielectric-dependent PBE0, 6 runs (108 atoms): 339 to 556 s each on 16 vCPUs (AMD EPYC).", "melt and quench of the insulator on the channel with PET-MAD, 10 runs (224 atoms): 1,033 to 1,814 s each on 16 vCPUs (AMD EPYC).", "r²SCAN relaxation of the stack in our DFT code, 10 runs (224 atoms): 149 to 433 s each on 16 vCPUs (AMD EPYC, Intel Xeon)."]}